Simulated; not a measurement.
{"formula": "BaSr2Pt7B2", "space_group": "R-3m", "property": "relaxed structure and formation energy", "method": {"name": "r²SCAN", "program": "our DFT code", "known_error": "On alloys and other crystals with few anions or none in our tests, it missed measured formation enthalpies by 0.05 eV per atom and volumes by 1.5% on average. Its competing phases and elements may have used any of our builds. Put on one zero, their energies agreed within 0.13 meV per atom in nine of ten, but about one magnetic run in fifty ended in another state."}, "notes": ["A learned potential took the relaxation's first steps, and DFT finished it. No distortion of lower symmetry was looked for, except any that an order of spins or orbitals brings, so the crystal may be unstable against one.", "The values with spin–orbit coupling rest on a further run, with no atom moved. All the others leave it out. In our tests on six compounds, our DFT code and VASP differed by 0.01 eV per atom on average in the coupling's effect on the formation energy.", "The hull is built from a list of measured and predicted phases of these elements, in the same method. Most of those were relaxed by a learned potential and then loosely by DFT, which in a few left the potential's cell as it was.", "In our tests the cohesive energies of 22 transition metals missed by 0.4 eV per atom on average, and a compound carries its elements' errors in proportion.", "The states at the Fermi level are averaged over about 0.1 eV.", "A label such as Pt1 counts that element's sites, in the structure's order.", "Our list of phases has no other structure of this formula, so none was compared."], "structure": {"cell": {"a": 5.66, "c": 23.115}, "sites": [["Ba", "3a", 0, 0, 0], ["Sr", "6c", 0, 0, 0.1448], ["Pt", "3b", 0, 0, 0.5], ["Pt", "18h", 0.1645, 0.8355, 0.3983], ["B", "6c", 0, 0, 0.3298]], "relaxed_in": "r²SCAN", "before_relaxation": {"source": "a calculated one from the Open Quantum Materials Database", "space_group": "R-3m", "cell": {"a": 5.699, "c": 23.287}, "sites": [["Ba", "3a", 0, 0, 0], ["Sr", "6c", 0, 0, 0.1449], ["Pt", "3b", 0, 0, 0.5], ["Pt", "18h", 0.1647, 0.8353, 0.3983], ["B", "6c", 0, 0, 0.3301]]}}, "values": {"formation_energy_eV_per_atom": -0.792, "energy_above_hull_meV_per_atom": 46, "cohesive_energy_eV_per_atom": 5.61, "band_gap_eV": 0.0, "states_at_fermi_level_per_eV_per_atom": 0.21, "unenhanced_sommerfeld_coefficient_mJ_per_K2_per_mol_of_atoms": 0.5, "density_g_per_cm3": 13.2, "volume_Å3_per_atom": 17.81, "magnetic_order": "none", "formation_energy_with_spin_orbit_eV_per_atom": -0.757, "band_gap_with_spin_orbit_eV": 0.0, "states_at_fermi_level_with_spin_orbit_per_eV_per_atom": 0.22, "dimensions_of_bonding": 3, "is_polar": false, "nearest_neighbours_Å": {"Pt–B": 2.18, "Pt–Pt": 2.79, "Ba–Pt": 3.2, "Sr–Pt": 3.3}, "neighbours": {"Ba": "12 Pt at 3.20 Å, 6 B at 3.27 Å and 2 Sr at 3.35 Å", "Sr": "12 Pt (3 at 3.30, 3 at 3.31 and 6 at 3.38 Å), 1 Ba at 3.35 Å and 3 Sr at 3.42 Å", "Pt1": "6 Pt at 2.85 Å and 6 Sr at 3.31 Å [icosahedron]", "Pt2": "2 B at 2.18 and 2.26 Å (95° apart), 6 Pt at 2.79 to 3.01 Å, 2 Ba at 3.20 Å and 3 Sr (1 at 3.30 and 2 at 3.38 Å)", "B": "6 Pt (3 at 2.18 and 3 at 2.26 Å) and 3 Ba at 3.27 Å [BPt₆Ba₃ tricapped trigonal prism]"}, "lowest_mixture_of_other_formulas": [{"formula": "Sr3Pt7B2", "space_group": "R-3m", "share_of_atoms": 0.5, "formation_energy_eV_per_atom": -0.859, "structure_is_from": "OQMD"}, {"formula": "Ba2SrPt7B2", "space_group": "R-3m", "share_of_atoms": 0.5, "formation_energy_eV_per_atom": -0.817, "structure_is_from": "OQMD"}], "energy_above_that_mixture_meV_per_atom": 46}, "notes_on_the_results": {"notes": ["The formation energy is relative to bcc Ba, fcc Sr (ferromagnetic in r²SCAN, unlike the real metal; the moments lower that metal by about 8 meV per Sr atom), fcc Pt and α-rhombohedral B.", "No lower state came from starting with parallel spins."]}, "run_times": {"relaxation_and_ground_state": ["The learned potential PET-MAD, first guess at the structure, which DFT may not use (12 atoms): 10 s on 4 vCPUs (Intel Xeon).", "Our DFT code, r²SCAN single point, 5 runs (12 atoms): from 11 s (49 k-points, spin-polarised) to 20 s (500 k-points) on 4 vCPUs (AMD EPYC), summing to 73 s.", "Our DFT code, r²SCAN relaxation (12 atoms, 196 k-points, 5 steps): 7 s on 16 vCPUs (AMD EPYC).", "Our DFT code, r²SCAN single point with band energies (12 atoms, 196 k-points, bands at 150 k-points): 13 s on 16 vCPUs (AMD EPYC).", "Our DFT code, r²SCAN single point with density of states (12 atoms, 108 k-points, 864-point k-mesh for the density of states): 11 s on 16 vCPUs (AMD EPYC).", "Our DFT code, r²SCAN+SOC single point with density of states (12 atoms, 108 k-points, 864-point k-mesh for the density of states): 29 s on 16 vCPUs (AMD EPYC).", "Together these used 22 vCPU-minutes."]}}